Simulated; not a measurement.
{"formula": "Li2YbGeOS3", "space_group": "Cm", "property": "electric field gradients and quadrupole couplings", "method": {"name": "r²SCAN", "program": "dft", "known_error": "In our tests on 74 crystals, 83 quadrupole couplings of various elements lay typically 10% from the measured ones, and within 25% four times in five, though small ones can be far off."}, "notes": ["The gradients are for atoms at rest. Vzz is the tensor's principal value of largest size. A coupling is the size of eQVzz/h, for the isotope's tabulated quadrupole moment Q (Stone, IAEA, INDC(NDS)-0833, 2021). A site's number counts its element's sites in the structure's order.", "Spin–orbit coupling is left out, which can move the gradients at and beside Yb. In our tests it moved some heavy elements' by next to nothing, and Bi's in Bi₂Se₃ by over half.", "The remaining notes are on the crystal's structure and ground state.", "r²SCAN binds trivalent Yb too weakly, by about 0.6 eV for each Yb atom beyond its usual error, and divalent YbCl₂ by 0.4, in our tests against measurement.", "r²SCAN puts ytterbium's filled 4f states too high, so the real gap may be much wider than r²SCAN's.", "The ground state's two gaps alone don't show whether spin–orbit coupling has inverted the bands.", "With spin–orbit coupling a gap in r²SCAN is usually too narrow, unless the bands are inverted, so it needn't be nearer the real one than the gap without."], "caution": "Some of these results are doubtful; see the notes after them.", "structure": {"cell": {"a": 7.786, "b": 8.663, "c": 5.459, "beta": 130.12}, "sites": [["Li", "4b", 0, 0.2143, 0], ["Yb", "2a", 0.4239, 0, 0.4516], ["Ge", "2a", 0.9903, 0, 0.5644], ["O", "2a", 0.0652, 0, 0.9492], ["S", "2a", 0.6255, 0, 0.1333], ["S", "4b", 0.1337, 0.2115, 0.5314]], "relaxed_in": "r²SCAN", "starting_structure": "a calculated one from the Open Quantum Materials Database"}, "values": {"sites": {"Li": {"Vzz_1e21_V_per_m2": -0.175, "asymmetry": 0.95, "Vzz_axis": "towards a neighbouring O", "isotope": "7Li", "quadrupole_coupling_size_MHz": 0.169, "highest_NQR_line_MHz": 0.097}, "Yb": {"Vzz_1e21_V_per_m2": null}, "Ge": {"Vzz_1e21_V_per_m2": -3.17, "asymmetry": 0.92, "isotope": "73Ge", "quadrupole_coupling_size_MHz": 15.0, "highest_NQR_line_MHz": 2.33}, "O": {"Vzz_1e21_V_per_m2": 8.9, "asymmetry": 0.06, "isotope": "17O", "quadrupole_coupling_size_MHz": 5.51, "highest_NQR_line_MHz": 1.65}, "S1": {"Vzz_1e21_V_per_m2": 14.9, "asymmetry": 0.27, "isotope": "33S", "quadrupole_coupling_size_MHz": 25.0, "highest_NQR_line_MHz": 12.6}, "S2": {"Vzz_1e21_V_per_m2": 12.6, "asymmetry": 0.39, "isotope": "33S", "quadrupole_coupling_size_MHz": 21.2, "highest_NQR_line_MHz": 10.9}}}, "ground_state": {"method": "r²SCAN", "program": "dft", "energy_above_hull_meV_per_atom": 104, "magnetic_order": "none"}, "notes_on_the_results": {"notes": ["In 10²¹ V/m², Vzz comes out as −9.01 (asymmetry 0.66) at Yb. That isn't given as a value, since the f shell may be partly filled, and this calculation can't be relied on for which of its orbitals are filled.", "Where the asymmetry is near 1, Vzz's sign and axis say little."]}, "run_times": {"this_property": ["r²SCAN single point with electric field gradients (8 atoms, 288 k-points): 41 s on 4 vCPUs (Intel Xeon)."]}}